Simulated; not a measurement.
{"formula": "K2PdC2", "space_group": "P-3m1", "property": "lattice thermal conductivity", "of": {"temperature_K": 300}, "method": {"name": "the phonons' Boltzmann equation with three-phonon, four-phonon and isotope scattering, and wave-like tunnelling between branches, on forces from r²SCAN", "program": "The DFT code, and phono3py 4.13, with our own scripts for the force constants, the four-phonon rates and the isotopes' scattering", "known_error": "In our test of r²SCAN near 300 K on 44 crystals that are bonded in three dimensions, it lay typically 13% above single crystals' measured values and 50% above polycrystals', and one in ten was off by a factor of 2. Our first tests had four-phonon rates from the quartic constants alone. With this record's method, on r²SCAN's or r²SCAN+rVV10's forces from the DFT code, 68 crystals' conductivities near 300 K lay a median of 12% above their measured values, and missed them by a factor of 1.3 on average. Most of those have no molecular ion."}, "notes": ["The crystal is taken as perfectly ordered, and any mixing of its elements on one kind of site, as in a solid solution, would usually lower the conductivity, and greatly if their masses differ widely.", "The conductivity is a mean over directions, for the perfect lattice as it is at 0 K, whether or not that survives to this temperature.", "The force constants were fitted to the forces in 114 randomly displaced supercells, with Born charges found by perturbation theory with r²SCAN.", "The strongest bonds set the cubic forces' share, which says little of a loosely held atom.", "The carriers' medians are weighted by the heat that each mode carries, and that of the free path needn't be the product of the other two. These medians follow whichever modes still carry the heat, so more scattering can raise them.", "The carriers' speed along a direction is only its part that way, and the figures that name no direction are of the mean.", "Branches are counted from the lowest at each wavevector.", "The phonons' mesh has 2,925 wavevectors, and a listed mode's share of the heat is that of all its equivalent wavevectors together. The modes nearest Γ also stand for the longer waves that the mesh misses, so their shares, and those of the lowest frequencies, depend on the mesh.", "Tunnelling between branches is in the conductivity, and is left out of the shares of the heat and of the medians.", "Wavevectors q are in the reciprocal axes of the conventional cell.", "The remaining notes are on the crystal's structure and ground state.", "In an intermetallic compound, boride, carbide or silicide of a transition metal, the gap in r²SCAN can be too wide as well as too narrow."], "values": {"conductivity_W_per_m_K": 7.5, "conductivity_by_axis_W_per_m_K": {"a": 2.3, "b": 2.3, "c": 18}, "isotopically_pure_conductivity_W_per_m_K": 7.6, "conductivity_in_100_nm_grains_W_per_m_K": 6.0, "conductivity_by_axis_within_one_100_nm_grain_W_per_m_K": {"a": 1.7, "b": 1.7, "c": 15}, "frequency_below_which_heat_is_carried_in_100_nm_grains_cm-1": {"50%": 93, "90%": 405}, "percent_of_heat_by_the_lowest_three_branches_in_100_nm_grains": 41, "lattice_thermal_diffusivity_mm2_per_s": 5.1, "isochoric_heat_capacity_MJ_per_m3_K": 1.46, "heat_carriers": {"median_free_path_nm": 15, "median_speed_km_per_s": 5.3, "median_lifetime_ps": 5.0, "percent_of_heat_capacity_that_carries_half_the_heat": 4.8}, "heat_carriers_along_the_best_direction": {"median_speed_km_per_s": 5.8, "median_lifetime_ps": 2.3, "percent_of_heat_capacity_that_carries_half_the_heat": 2.7}, "heat_carriers_along_the_worst_direction": {"median_speed_km_per_s": 1.4, "median_lifetime_ps": 11, "percent_of_heat_capacity_that_carries_half_the_heat": 0.86}, "frequency_below_which_heat_is_carried_cm-1": {"50%": 72, "90%": 403}, "percent_of_heat_by_frequency_cm-1": {"0 to 50": 22, "50 to 100": 36, "100 to 150": 8, "150 to 200": 12, "200 to 250": 3, "250 to 300": 3, "300 to 350": 2, "350 to 400": 3, "400 to 450": 7, "over 450": 3}, "percent_of_heat_by_branch": {"1": 8, "2": 17, "3": 24, "4": 9, "5": 2, "6": 5, "7 to 15": 36}, "modes_that_carry_the_most_heat": [{"branch": 3, "at": "q = (1/15, 0, 0)", "equivalent_wavevectors": 6, "frequency_cm-1": 19, "speed_km_per_s": 3.7, "lifetime_ps": 61, "percent_of_heat": 1.6}, {"branch": 2, "at": "q = (1/15, 0, 0)", "equivalent_wavevectors": 6, "frequency_cm-1": 10, "speed_km_per_s": 2.0, "lifetime_ps": 200, "percent_of_heat": 1.5}, {"branch": 3, "at": "q = (4/15, 1/3, 1/13)", "equivalent_wavevectors": 12, "frequency_cm-1": 65, "speed_km_per_s": 8.6, "lifetime_ps": 8.2, "percent_of_heat": 1.4}, {"branch": 3, "at": "q = (2/5, 1/15, 1/13)", "equivalent_wavevectors": 12, "frequency_cm-1": 66, "speed_km_per_s": 7.9, "lifetime_ps": 8.7, "percent_of_heat": 1.3}, {"branch": 2, "at": "q = (1/5, 1/3, 1/13)", "equivalent_wavevectors": 12, "frequency_cm-1": 65, "speed_km_per_s": 8.4, "lifetime_ps": 7.4, "percent_of_heat": 1.2}, {"branch": 3, "at": "q = (1/3, 1/15, 1/13)", "equivalent_wavevectors": 12, "frequency_cm-1": 68, "speed_km_per_s": 7.6, "lifetime_ps": 8.1, "percent_of_heat": 1.1}, {"branch": 3, "at": "q = (1/15, 0, 1/13)", "equivalent_wavevectors": 6, "frequency_cm-1": 41, "speed_km_per_s": 6.0, "lifetime_ps": 17, "percent_of_heat": 1.0}, {"branch": 3, "at": "q = (0, 1/15, 1/13)", "equivalent_wavevectors": 6, "frequency_cm-1": 41, "speed_km_per_s": 5.9, "lifetime_ps": 17, "percent_of_heat": 1.0}], "heat_capacity_weighted_anharmonic_linewidth_percent_of_frequency": 2.6, "cubic_forces_at_classical_thermal_displacements_percent_of_harmonic": 20, "four_phonon_percent_of_heat_carrying_phonons_scattering": 11, "tunnelling_percent_of_conductivity": 3}, "structure": {"cell": {"a": 5.113, "c": 5.26}, "sites": [["K", "2d", "1/3", "2/3", 0.2826], ["Pd", "1a", 0, 0, 0], ["C", "2c", 0, 0, 0.38]], "relaxed_in": "r²SCAN", "starting_structure": "a calculated one from the Materials Project"}, "ground_state": {"method": "r²SCAN", "program": "dft", "energy_above_hull_meV_per_atom": 0, "magnetic_order": "none"}, "notes_on_the_results": {"notes": ["The isotopes' scattering is by Tamura's formula, with each atom's density of modes from our own sum over 66,666 wavevectors, in place of phono3py's widths.", "The four-phonon rates are our own sum of the golden rule. Beside the quartic constants, their amplitude has the cubic ones in second order, which cancel much of the quartic term where stiff bonds swing.", "Resonances, which the three-phonon rates already count, are subtracted from the four-phonon ones, and a rate that then falls below zero is set to zero.", "The conductivity would be 15% higher without four-phonon scattering, and 8% lower in the relaxation-time approximation.", "Our own correction for the longest sound waves, which phono3py's mesh samples poorly, gives 3% of the conductivity.", "The grains' walls are taken to scatter every phonon. The conductivity in grains includes 0.20 W/(m K) of tunnelling, which was calculated again with the walls' scattering added to the modes' widths. The values by axis within one grain include tunnelling.", "By the fitted force constants, the lowest optical mode at Γ is 56 cm⁻¹, moving the atoms mostly along c, with 63% of its kinetic energy on K and 30% on Pd; and the lowest mode of the waves that double the cell, at M, is 33 cm⁻¹, moving the atoms mostly along c, with 80% of its kinetic energy on Pd and 18% on C. Under 40 cm⁻¹ the fit can be off by tens of cm⁻¹, and can hide a weak instability. A mode can be low because its atoms are heavy, so these shares needn't show which atom is held most loosely.", "A separate calculation of its harmonic spectrum, by frozen waves, found no imaginary mode at its own wavevectors."]}, "run_times": {"this_property": ["Drawing of randomly displaced supercells: 1 s on 4 vCPUs (AMD EPYC).", "r²SCAN single point, 100 runs: from 8 s (20 atoms, 16 k-points) to 49 s (30 atoms, 2×2×2 k-mesh) on 4 vCPUs, summing to 30 min.", "r²SCAN single point, 16 runs (30 atoms): from 7 s (16 k-points) to 21 s (36 k-points) on 16 vCPUs, summing to 3.7 min.", "r²SCAN single point, 2 runs (30 atoms, 16 k-points): 3 s each on one H100 GPU.", "r²SCAN DFPT permittivity and Born charges with their ground state (5 atoms, 135 k-points, 675-point k-mesh for the density and further k-points of its own for the field's response): 51 s on 4 vCPUs (AMD EPYC 9R14).", "phono3py and our own script, phonon Boltzmann transport with three-phonon scattering and randomly sampled four-phonon processes, after a fit of force constants to given forces (5 atoms, 2,925 three-phonon q-points): 15 min on 16 vCPUs (AMD EPYC).", "Together these used 7.0 vCPU-hours and 6 s of an H100."]}}